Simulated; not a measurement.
{"formula": "Tl4InF5", "space_group": "I4", "property": "orbital make-up of the electronic states", "method": {"name": "r²SCAN, with Löwdin's projections of the states", "program": "our DFT code", "known_error": "In our tests on 61 crystals, our DFT code and VASP agreed within 0.05 eV on a centre and 1 point on a share nine times in ten, but another choice of orbitals often changes a share by 10 to 60% of itself, and typically moves a centre by 0.1 eV, or by 0.3 for an early metal's d and 0.7 for a metal's p."}, "notes": ["Our DFT code projects the states on free atoms' orbitals, made orthogonal by Löwdin's method, and our own script averages over energy, so counts and shares are approximate.", "A shell's centre is the mean energy of the middle 80% of its filled states, over all its element's atoms, and its marks are the means around their 10% and 90% points. Its count includes its share of the bonds, so a formally empty shell has one too.", "What a shell has below the lowest energy that is counted, as in the 2s bands of N, O and F, is left out, so its count can be short.", "Energies are from the valence-band top, and states are counted down to −12 eV, or −17 for Tl 6s and In 5s. A shell may have gaps between its marks, so its centre is a mean and needn't be a level. Weight in a distant band can pull a mark far out, and the centre too.", "The shares of the highest filled and the lowest empty state are means over any states that are degenerate with them. Those within 0.3 eV can differ, since a flatter band nearby can outweigh that state.", "The rest of the states lies in shells that aren't named, such as most elements' outer s, or in no orbital, as between the atoms.", "These states are calculated without spin–orbit coupling, which would split In 5p and Tl 6p.", "The remaining notes are on the crystal's structure and ground state.", "Without spin–orbit coupling, the gap in r²SCAN of a halide of Tl or Pb is typically about 10% too narrow.", "With spin–orbit coupling a gap in r²SCAN is usually too narrow, so it needn't be nearer the real one than the gap without."], "caution": "The crystal's structure or ground state is in some doubt; see the notes after the results.", "structure": {"cell": {"a": 8.508, "c": 5.67}, "sites": [["Tl", "8c", 0.0809, 0.2919, 0], ["In", "2a", 0, 0, 0.5546], ["F", "2a", 0, 0, 0.1736], ["F", "8c", 0.1231, 0.2431, 0.4503]], "relaxed_in": "r²SCAN", "starting_structure": "a calculated one from the Alexandria database"}, "values": {"filled_shells": {"Tl 6s": {"electrons_per_atom": 1.7, "centre_eV": -4.55, "lower_mark_eV": -6.8, "upper_mark_eV": -2.4}, "Tl 6p": {"electrons_per_atom": 0.7, "centre_eV": -4.34, "lower_mark_eV": -6.7, "upper_mark_eV": -0.6}, "In 5s": {"electrons_per_atom": 1.2, "centre_eV": -2.73, "lower_mark_eV": -6.9, "upper_mark_eV": -0.2}, "In 5p": {"electrons_per_atom": 0.8, "centre_eV": -4.13, "lower_mark_eV": -6.6, "upper_mark_eV": -0.4}, "F 2p": {"electrons_per_atom": 5.6, "centre_eV": -4.51, "lower_mark_eV": -6.2, "upper_mark_eV": -2.9}}, "shares_within_0.3_eV_of_the_valence_band_top_percent": {"In 5s": 36, "F 2p": 22, "Tl 6p": 17, "Tl 6s": 13, "In 5p": 10, "the rest": 2}, "shares_within_0.3_eV_of_the_conduction_band_bottom_percent": {"Tl 6p": 72, "In 5p": 8, "F 2p": 6, "Tl 6s": 4, "In 5s": 2, "the rest": 8}, "shares_of_the_highest_filled_state_percent": {"In 5s": 42, "F 2p": 22, "Tl 6s": 17, "In 5p": 10, "Tl 6p": 8, "the rest": 2}, "shares_of_the_lowest_empty_state_percent": {"Tl 6p": 73, "In 5p": 8, "F 2p": 5, "Tl 6s": 3, "In 5s": 2, "the rest": 9}}, "ground_state": {"method": "r²SCAN", "program": "our DFT code", "energy_above_hull_meV_per_atom": 83, "magnetic_order": "none"}, "notes_on_the_results": {"notes": ["The remaining notes are on the crystal's structure and ground state.", "The crystal's relaxation moved far from the starting structure."]}, "run_times": {"this_property": ["Our DFT code, r²SCAN single point with density of states (10 atoms, 6×6×6 k-mesh, 12×12×12 k-mesh for the density of states): 59 s on 16 vCPUs (Intel Xeon)."]}}